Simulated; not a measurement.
{"property": "core-level binding energies and their shifts (XPS)", "surface": "hydroxylated rutile SnO₂(110), with 4.7 terminal OH and 4.7 bridging OH per nm²", "species": "What this step leaves on the surface.", "step": "First ligand exchange, on hydroxylated rutile SnO₂(110), with 4.7 terminal OH and 4.7 bridging OH per nm²: ZnEt₂ binds at O–H and loses Et as C₂H₆", "equation": "O–H* + ZnEt₂ → O–ZnEt* + C₂H₆", "notation": "A star marks what is bound to the surface. Et is ethyl.", "molecules": ["ZnEt₂, diethylzinc (DEZ)", "C₂H₆, ethane"], "structure_from": "r²SCAN+rVV10 in our DFT code relaxed it, after a search with a learned potential. In that functional the step's energy is -1.90 eV, where a negative one is downhill. That doesn't show that the step occurs, and the product may have lower forms.", "series": ["Core levels after a step on several surfaces: ZnEt₂ binds at X–H and loses Et as C₂H₆, changing the surface"], "slab": "The slab was cut from the bulk crystal, with 4 trilayers, of which the lowest 2 are held. Water was split on it, at places that were sought with the learned potential PET-MAD and ranked in r²SCAN+rVV10. Its back has the same ending, which is held too. Here its cell has 108 O, 48 Sn, 28 H, Zn and 2 C in all, on 1.29 nm², which makes 0.78 of the added species per nm². Binding on this face changes with the number of layers. On the bare slab, split water is bound about 0.1 eV (6%) more weakly than with five or six.", "definition": "A binding energy is the energy that takes one electron out of that atom's core shell, with the other electrons relaxed and the nuclei held, as in the main line of an X-ray photoelectron spectrum (XPS). It counts from the clean face's vacuum level, with the substrate's own lines held where they are on the clean face, as spectra are aligned in practice. A measured spectrum counts from the sample's Fermi level, and so lies several eV lower, so it's the distances between the lines here, the substrate's included, that compare with one. A shift is this line less the other, so that a positive one is a higher binding energy. Its initial-state part is the change in the depth of the shell's Kohn–Sham level without a hole, and its final-state part is the rest, which is negative where the hole is better screened. Satellites, multiplets and vibrations are left out.", "method": "Plane-wave PAW DFT in VASP 6.6.1, in r²SCAN, HSE06 and PBEsol, all on that one structure, with a cutoff of 450 eV, real-space projectors, Gaussian smearing of 0.05 eV, the Γ point, and the Coulomb kernel cut off across the vacuum. The PAW files are O, Sn_d, H, Zn and C. Each energy is the difference of two self-consistent total energies, with and without the hole (ΔSCF). The hole is spherical and has no spin, and the rest of the core is frozen. The runs have no spin. The electron leaves the slab. Our own classical correction turns the thin slab, with a hole in every cell, into a thick solid with one hole. It treats the hole as a charge in a layered dielectric (after Komsa and Pasquarello, Phys. Rev. Lett. 110, 095505, 2013), whose permittivity is the slab's own answer to a field in r²SCAN. With a hole the bands' fillings are held, with few or no empty bands, so VASP's warnings of too few bands and of their order are expected. The energy is minimised until a step gains under 3 meV, or for at most 16 steps (twice, if those still gain over 30), in PBEsol from the ground state's orbitals, and then in each other functional from the last one's. That aims at the state which grows out of the ground state, though where the hole pulls an empty level down, electrons can drift into it. Charges are Bader's, from critic2, and count the hole's own. They're only a rough guide to a shift, since a hole makes its atom's basin swell, and the border between two atoms of one element moves easily. So a species' gain of Bader electrons overstates what the hole draws from the slab, most of all where its atom is bonded to the surface. A bond here is a distance within about 0.4 Å of the sum of two covalent radii.", "scale": "The calculation gives only differences, so each functional is made to match one measured line of each element, which no shift depends on: Zn 2p3/2 at 1021.8 eV from the Fermi level in zinc (as given by the X-Ray Data Booklet), with HSE06 made to match r²SCAN on ZnMe2 gas instead; C 1s at 290.84 eV in CH4 gas (as given by Wang and Chong, 2025); O 1s at 539.9 eV in H2O gas (as given by Ozaki et al., 2016); Sn 3d5/2 at 484.9 eV from the Fermi level in white tin (as given by the X-Ray Data Booklet), with HSE06 made to match r²SCAN on SnMe4 gas instead. ", "known_errors": "Our lab check was on OH, water and small molecules on oxides, half of them on TiO₂. r²SCAN missed 14 measured shifts between two lines of one element in one sample by 0.30 eV on average, or 11% of their mean size (HSE06 by 0.31 eV and PBEsol by 0.29 eV), and by 1.1 at most, and had the right sign in 14 of the 14 of 0.2 eV or more. It missed 4 distances between lines of unlike elements by 0.34 eV on average, or 0.16% (HSE06 by 0.26 eV and PBEsol by 0.53 eV), and by 0.5 at most. That met our own marks. It had no case like this one, with such a species on this sort of substrate, so these values' errors may be larger. The scale of Zn and Sn is set in a metallic crystal, and carries over to other materials less well. On such scales r²SCAN's binding energies of gases were off from measurements by -0.1 to +0.1 eV for Sn, -1.2 to -0.3 eV for Ti, -1.1 to -0.3 eV for Cr, +0.3 to +0.4 eV for Fe and +0.2 to +0.9 eV for Co (at most 0.3%), and no other element was tested. A distance between such a line and another element's has that error too, and shifts between like compounds should be surer. On the molecules by which we chose the PAW files, r²SCAN's shifts differed on average from those of all-electron PySCF, whose whole core relaxes, by 0.14 eV for Zn (6%; 3 molecules; 0.29 eV in the final-state part alone), 0.05 eV for C (1%; 10 molecules; 0.03 eV in the final-state part alone), 0.03 eV for O (2%; 8 molecules; 0.05 eV in the final-state part alone) and 0.03 eV for Sn (1%; 5 molecules; 0.17 eV in the final-state part alone). In tests on a few insulators and semiconductors, a line moved by 0.03 eV on average and 0.16 at most with the holes twice as far apart, at the same coverage (21 holes, in PBEsol); by 0.03 eV on average and 0.10 at most with a thicker slab (9 holes, in PBEsol); by 0.01 eV on average and 0.08 at most with a finer k-mesh (15 holes, in PBEsol); by 0.03 eV on average and 0.13 at most with a cutoff of 600 eV and exact projectors (9 holes, in r²SCAN). Between our thin slabs of one compound, the distance of the substrate's own lines from each other varies by up to about 0.4 eV (0.7 in SrTiO₃). No shift of a surface species from a free molecule was checked against measurements, and such a one also has the error of the face's vacuum level. The lines are for this coverage, and include the field of the species in the other cells. In three PBEsol tests outside metals, a quarter of the coverage moved a line by 0.14 to 0.37 eV, or 14 to 27% of the species' change to the vacuum level. A line also depends on its structure: bonds 0.02 Å shorter moved one molecule's Hf 4f by 0.22 eV.", "substrate": {"about": "Its own lines are of a hole on one atom near the clean slab's middle, which is only 7 Å under its outermost atoms, moved by their initial-state shifts to the mean of that element's atoms there.", "binding_energy_eV": {"Sn 3d5/2": {"r²SCAN": 492.1, "HSE06": 492.29, "PBEsol": 491.76}, "O 1s": {"r²SCAN": 536.0, "HSE06": 536.03, "PBEsol": 535.94}}, "electronic_permittivity_in_the_slab's_middle_in_r²SCAN": 4.0, "change_of_the_vacuum_level_from_the_clean_face's_in_r²SCAN_eV": -0.15}, "lines": [{"line": "Zn 2p3/2", "atom": "Zn1", "which_is": "Zn in C2H5Zn, bonded to C, and to 2 O of the surface", "atoms_like_it_with_itself": 1, "bond_lengths_ang": {"C": [1.94], "surface O": [1.97, 1.98]}, "height_over_the_clean_face's_outermost_heavy_atom_ang": 0.8, "binding_energy_eV": {"r²SCAN": 1027.23, "HSE06": 1027.29, "PBEsol": 1027.13}, "shifts": [{"from": "free ZnEt2's Zn bonded to 2 C", "eV": {"r²SCAN": -1.19, "HSE06": -1.12, "PBEsol": -1.23}, "initial-state_part_in_r²SCAN_eV": -0.27, "final-state_part_in_r²SCAN_eV": -0.92}], "in_r²SCAN": {"bader_charge_without_and_with_the_hole_e": [1.02, 1.59], "species'_gain_of_bader_electrons_with_the_hole": 0.24, "correction_for_the_hole's_images_already_included_eV": 3.24}}, {"line": "C 1s", "atom": "C2", "which_is": "C in C2H5Zn, bonded to 2 H, C and Zn", "atoms_like_it_with_itself": 1, "bond_lengths_ang": {"H": [1.09, 1.09], "C": [1.53], "Zn": [1.94]}, "height_over_the_clean_face's_outermost_heavy_atom_ang": 2.5, "binding_energy_eV": {"r²SCAN": 288.79, "HSE06": 288.77, "PBEsol": 288.94}, "shifts": [{"from": "free ZnEt2's C bonded to 2 H, C and Zn", "eV": {"r²SCAN": -0.66, "HSE06": -0.7, "PBEsol": -0.67}, "initial-state_part_in_r²SCAN_eV": 0.44, "final-state_part_in_r²SCAN_eV": -1.1}], "in_r²SCAN": {"bader_charge_without_and_with_the_hole_e": [-0.24, -1.13], "species'_gain_of_bader_electrons_with_the_hole": 0.18, "correction_for_the_hole's_images_already_included_eV": 3.47}}, {"line": "C 1s", "atom": "C3", "which_is": "C in C2H5Zn, bonded to 3 H and C", "atoms_like_it_with_itself": 1, "bond_lengths_ang": {"H": [1.09, 1.09, 1.1], "C": [1.53]}, "height_over_the_clean_face's_outermost_heavy_atom_ang": 2.3, "binding_energy_eV": {"r²SCAN": 289.46, "HSE06": 289.45, "PBEsol": 289.47}, "shifts": [{"from": "free ZnEt2's C bonded to 3 H and C", "eV": {"r²SCAN": -0.91, "HSE06": -0.92, "PBEsol": -0.93}, "initial-state_part_in_r²SCAN_eV": 0.11, "final-state_part_in_r²SCAN_eV": -1.02}], "in_r²SCAN": {"bader_charge_without_and_with_the_hole_e": [0.05, -1.07], "species'_gain_of_bader_electrons_with_the_hole": 0.12, "correction_for_the_hole's_images_already_included_eV": 3.47}}, {"line": "O 1s", "atom": "O4", "which_is": "surface O bonded to H and Sn, and to Zn of the species", "atoms_like_it_with_itself": 1, "bond_lengths_ang": {"H": [0.97], "Sn": [2.09], "species Zn": [1.98]}, "height_over_the_clean_face's_outermost_heavy_atom_ang": 0.1, "binding_energy_eV": {"r²SCAN": 537.57, "HSE06": 537.56, "PBEsol": 537.49}, "shifts": [{"from": "the substrate's own line", "eV": {"r²SCAN": 1.56, "HSE06": 1.53, "PBEsol": 1.54}, "initial-state_part_in_r²SCAN_eV": 0.54, "final-state_part_in_r²SCAN_eV": 1.02}], "in_r²SCAN": {"bader_charge_without_and_with_the_hole_e": [-1.29, -0.82], "correction_for_the_hole's_images_already_included_eV": 3.11}}, {"line": "O 1s", "atom": "O5", "which_is": "surface O bonded to 2 Sn, and to Zn of the species", "atoms_like_it_with_itself": 1, "bond_lengths_ang": {"Sn": [2.04, 2.04], "species Zn": [1.97]}, "height_over_the_clean_face's_outermost_heavy_atom_ang": -0.7, "binding_energy_eV": {"r²SCAN": 535.78, "HSE06": 535.77, "PBEsol": 535.82}, "shifts": [{"from": "the substrate's own line", "eV": {"r²SCAN": -0.23, "HSE06": -0.26, "PBEsol": -0.12}, "initial-state_part_in_r²SCAN_eV": -0.31, "final-state_part_in_r²SCAN_eV": 0.08}], "in_r²SCAN": {"bader_charge_without_and_with_the_hole_e": [-1.27, -0.79], "correction_for_the_hole's_images_already_included_eV": 3.01}}], "agreement_of_the_functionals": {"shifts_whose_sign_they_agree_on": 5, "shifts_whose_sign_they_disagree_on": 0, "their_mean_span": "0.07 eV, or 8% of the shifts' mean size"}, "clean_face's_top_atoms'_binding_energies_in_r²SCAN_eV": ["O bonded to H and Sn, 0.0 Å deep: 536.67", "O bonded to H and 2 Sn, 0.7 Å deep: 537.29", "O bonded to 3 Sn, 1.8 Å deep: 536.32", "O bonded to 3 Sn, 2.2 Å deep: 536.01", "O bonded to 3 Sn, 3.3 Å deep: 536.24"], "structure": {"about": "In Å, with z along the outward normal. The atoms with lines are numbered, and the rest of the species and the slab's nearest atoms follow.", "cell_ang": [[11.709, 0.0, 0.0], [4.018, 10.997, 0.0], [0.0, 0.0, 28.0]], "atoms": ["Zn1 0.00 0.00 0.00", "C2 -0.99 0.33 1.64", "C3 -2.01 1.45 1.44", "O4 1.38 -1.20 -0.76", "O5 -0.32 1.17 -1.55", "H -2.56 1.65 2.37", "H -1.54 2.38 1.13", "H -2.75 1.19 0.67", "H -1.47 -0.61 1.94", "H -0.28 0.58 2.43", "H 1.25 -2.07 -0.36", "Sn -1.68 0.41 -2.87", "Sn 0.89 2.19 -2.83", "Sn 1.53 -1.44 -2.82", "H 3.54 0.14 -0.35", "H 8.62 3.85 -0.40", "O -0.45 1.39 -4.18", "O -0.52 -1.30 -2.99", "O 2.09 0.52 -2.97", "O -2.92 -0.67 -1.51", "O -2.89 2.06 -2.66", "O -0.25 3.90 -2.65", "O 0.98 -3.45 -2.63", "O 3.60 -1.62 -2.65", "H -2.40 -1.42 -1.10", "O 9.13 4.54 -0.84", "O -1.37 -2.80 -0.83", "O 2.33 3.00 -1.49", "O 6.49 2.70 -0.85", "O 3.95 0.87 -0.84", "H 5.94 2.03 -0.43", "H 2.86 2.26 -1.08"]}, "run_times": ["the ground state of a slab in VASP, in PBEsol and then r²SCAN and then HSE06, with its answer to a field (187 atoms): 5,065 s on 16 vCPUs (AMD EPYC).", "a core hole of a slab in VASP, in PBEsol and then r²SCAN and then HSE06, 5 runs (187 atoms): 2,630 to 4,216 s each on 16 vCPUs (AMD EPYC, Intel Xeon)."]}